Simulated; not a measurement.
{"series": "Selective deposition: HfCl₄ [hafnium tetrachloride] on a layer of each inhibitor on bare RuO₂(110)", "what_changes": "the inhibitor", "about": "These values are gathered from the members' own records, and the series may have further members that aren't given here. A pair of members is compared in the methods that have both. The methods disagree on it if two put it in opposite orders, each by more than any stated margin, and it's otherwise too close to tell if one is within that margin. Signs are counted likewise. A percentage is null where the mean size is within the margin. Agreement between methods doesn't show that they're right.", "quantities": [{"quantity": "the whole precursor's adsorption energy on the full layer, in eV", "methods_and_checks": ["Plane-wave PAW DFT on slabs in the DFT code. Learned potentials proposed the structures, r²SCAN+rVV10 converged them, and any other method is a single point on those. Energies have no zero-point terms. Each member has the fastest of its searched reactions, by transition-state theory at 250 °C and 10 Pa, so the sort can change along the series. A product can fall back until its by-product leaves, or until a further step uses it up, which is assumed to take a second. An H atom that splits off an arriving molecule on a metal is assumed not to return. The layer is one packing in a small periodic cell, on an ideal slab, and a missing molecule repeats in every cell. A real layer has a range of gaps, and boundaries and dirt, and can spread aside to make room. A co-reactant can also change it, as by hydrolysing a silane's remaining ligands. So these numbers don't say whether a real film grows. No barrier in a layer has been checked against a measurement. Forty cases on layers were searched again, from another seed and with twice the effort. In r²SCAN+rVV10, 76 bound states moved by 0.06 eV on average (5% of the binding), and three were lower by 0.2 to 0.9 eV. 126 reactions' tops moved by 0.15 eV (13% of their mean distance from the gas's level): 12 were lower by 0.2 to 1.3 eV, and 14 higher by 0.2 to 1.0. So the fastest rate at 250 °C moved over a hundredfold on 17 of 75 faces. Both searches share their potentials and their rules for sites, and can miss the same path. These are calculated steps on ideal slabs, and no forecast of whether or where a film grows, even where the methods agree. A rule that we built on such steps called 22 of 50 published cases of selective deposition rightly (44%), where always saying “no selectivity” gets 25."], "members": [{"member": "SiMe₃(NMe₂) [(dimethylamino)trimethylsilane]", "note": "It binds more strongly beyond a barrier to its entry.", "r²SCAN+rVV10": -0.45, "rev-vdW-DF2": -0.4, "optB88-vdW": -0.6}, {"member": "aniline", "r²SCAN+rVV10": -3.04, "rev-vdW-DF2": -2.55, "optB88-vdW": -2.85}], "agreement": {"margin": 0.1, "all methods": {"on_each_member's_sign": {"agree": 2, "disagree": 0}, "on_each_pair's_order": {"agree": 1, "disagree": 0}}, "rev-vdW-DF2 against r²SCAN+rVV10": {"on_each_member's_sign": {"agree": 2, "disagree": 0}, "on_each_pair's_order": {"agree": 1, "disagree": 0}, "mean_difference": 0.27, "mean_absolute_difference_as_percent_of_the_mean_size": 15.5, "mean_absolute_difference_in_changes_between_members_as_percent_of_their_mean_size": 17.0}, "optB88-vdW against r²SCAN+rVV10": {"on_each_member's_sign": {"agree": 2, "disagree": 0}, "on_each_pair's_order": {"agree": 1, "disagree": 0}, "mean_difference": 0.02, "mean_absolute_difference_as_percent_of_the_mean_size": 9.7, "mean_absolute_difference_in_changes_between_members_as_percent_of_their_mean_size": 13.1}}}, {"quantity": "the energy of the fastest reaction's top on the full layer, from the reactants, in eV"}, {"quantity": "the whole precursor's adsorption energy on the layer with one molecule missing, in eV", "methods_and_checks": ["Plane-wave PAW DFT on slabs in the DFT code. Learned potentials proposed the structures, r²SCAN+rVV10 converged them, and any other method is a single point on those. Energies have no zero-point terms. Each member has the fastest of its searched reactions, by transition-state theory at 250 °C and 10 Pa, so the sort can change along the series. A product can fall back until its by-product leaves, or until a further step uses it up, which is assumed to take a second. An H atom that splits off an arriving molecule on a metal is assumed not to return. The layer is one packing in a small periodic cell, on an ideal slab, and a missing molecule repeats in every cell. A real layer has a range of gaps, and boundaries and dirt, and can spread aside to make room. A co-reactant can also change it, as by hydrolysing a silane's remaining ligands. So these numbers don't say whether a real film grows. No barrier in a layer has been checked against a measurement. Forty cases on layers were searched again, from another seed and with twice the effort. In r²SCAN+rVV10, 76 bound states moved by 0.06 eV on average (5% of the binding), and three were lower by 0.2 to 0.9 eV. 126 reactions' tops moved by 0.15 eV (13% of their mean distance from the gas's level): 12 were lower by 0.2 to 1.3 eV, and 14 higher by 0.2 to 1.0. So the fastest rate at 250 °C moved over a hundredfold on 17 of 75 faces. Both searches share their potentials and their rules for sites, and can miss the same path. These are calculated steps on ideal slabs, and no forecast of whether or where a film grows, even where the methods agree. A rule that we built on such steps called 22 of 50 published cases of selective deposition rightly (44%), where always saying “no selectivity” gets 25."], "members": [{"member": "SiMe₃(NMe₂) [(dimethylamino)trimethylsilane]", "r²SCAN+rVV10": -3.46, "rev-vdW-DF2": -3.25, "optB88-vdW": -3.47}, {"member": "aniline", "r²SCAN+rVV10": -3.4, "rev-vdW-DF2": -3.2, "optB88-vdW": -3.4}], "agreement": {"margin": 0.1, "all methods": {"on_each_member's_sign": {"agree": 2, "disagree": 0}, "on_each_pair's_order": {"agree": 0, "disagree": 0, "too_close_to_tell": 1}}, "rev-vdW-DF2 against r²SCAN+rVV10": {"on_each_member's_sign": {"agree": 2, "disagree": 0}, "on_each_pair's_order": {"agree": 0, "disagree": 0, "too_close_to_tell": 1}, "mean_difference": 0.205, "mean_absolute_difference_as_percent_of_the_mean_size": 6.0, "mean_absolute_difference_in_changes_between_members_as_percent_of_their_mean_size": null}, "optB88-vdW against r²SCAN+rVV10": {"on_each_member's_sign": {"agree": 2, "disagree": 0}, "on_each_pair's_order": {"agree": 0, "disagree": 0, "too_close_to_tell": 1}, "mean_difference": -0.005, "mean_absolute_difference_as_percent_of_the_mean_size": 0.1, "mean_absolute_difference_in_changes_between_members_as_percent_of_their_mean_size": null}}}]}